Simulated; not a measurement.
{"formula": "MgPd2Al2", "space_group": "P-3m1", "property": "orbital make-up of the electronic states", "method": {"name": "r²SCAN, with Löwdin's projections of the states", "program": "our DFT code", "known_error": "In our tests on 61 crystals, our DFT code and VASP agreed within 0.05 eV on a centre and 1 point on a share nine times in ten, but another choice of orbitals often changes a share by 10 to 60% of itself, and typically moves a centre by 0.1 eV, or by 0.3 for an early metal's d and 0.7 for a metal's p."}, "notes": ["Our DFT code projects the states on free atoms' orbitals, made orthogonal by Löwdin's method, and our own script averages over energy, so counts and shares are approximate.", "A shell's centre is the mean energy of the middle 80% of its filled states, over all its element's atoms, and its marks are the means around their 10% and 90% points. Its count includes its share of the bonds, so a formally empty shell has one too.", "Energies are from the Fermi level, and states are counted down to −12 eV, or −17 for Al 3p. A shell may have gaps between its marks, so its centre is a mean and needn't be a level. Weight in a distant band can pull a mark far out, and the centre too.", "Densities of states are of both spins, and are converged to about 5%, except beside narrow peaks and in dips. Those at the Fermi level are averaged over about 0.1 eV, so beside a steep edge they take in its tail.", "The rest of the states lies in shells that aren't named, such as most elements' outer s, or in no orbital, as between the atoms. Most metals' empty p shells aren't projected on, so their neighbours' counts and shares take in part of that weight."], "values": {"filled_shells": {"Pd 4d": {"electrons_per_atom": 9.4, "centre_eV": -3.7, "lower_mark_eV": -5.1, "upper_mark_eV": -2.3}, "Al 3p": {"electrons_per_atom": 2.3, "centre_eV": -3.04, "lower_mark_eV": -6.4, "upper_mark_eV": -0.4}}, "states_at_the_fermi_level_per_eV_per_atom": 0.35, "mean_states_per_eV_per_atom_in_ranges_from_the_fermi_level": {"−1.5 to 0 eV": 0.4, "−0.3 to 0 eV": 0.43, "0 to 0.3 eV": 0.3, "0 to 1.5 eV": 0.24}, "shares_at_the_fermi_level_percent": {"Al 3p": 57, "Pd 4d": 18, "the rest": 26}, "states_at_the_fermi_level_per_eV_per_atom_of_its_element": {"Pd 4d": 0.15, "Al 3p": 0.49}}, "structure": {"cell": {"a": 4.327, "c": 5.137}, "sites": [["Mg", "1a", 0, 0, 0], ["Pd", "2d", "1/3", "2/3", 0.1642], ["Al", "2d", "1/3", "2/3", 0.6498]], "relaxed_in": "r²SCAN", "starting_structure": "a calculated one from the Alexandria database"}, "ground_state": {"method": "r²SCAN", "program": "our DFT code", "energy_above_hull_meV_per_atom": 61, "magnetic_order": "none"}, "notes_on_the_results": {"notes": ["Within 1.5 eV of the Fermi level the density of states, per eV and atom and averaged over about 0.1 eV, is highest (0.45) at −0.25 eV. Within 1.5 eV of the Fermi level it is lowest (0.19) at the upper end of that range.", "The remaining notes are on the crystal's structure and ground state.", "Another structure of this formula, one from Alexandria in space group P4/mbm, lies 25 meV per atom below the crystal."]}, "run_times": {"this_property": ["Our DFT code, r²SCAN single point with density of states (5 atoms, 700 k-points, 4,212-point k-mesh for the density of states): 27 s on 4 vCPUs (Intel Xeon)."]}}